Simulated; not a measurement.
{"formula": "C22H27Cl2NSn", "space_group": "C2", "property": "electric field gradients and quadrupole couplings", "method": {"name": "r²SCAN+rVV10", "program": "dft", "known_error": "In our tests on 74 crystals, 83 quadrupole couplings of various elements lay typically 10% from the measured ones, and within 25% four times in five, though small ones can be far off."}, "notes": ["The gradients are for atoms at rest. Vzz is the tensor's principal value of largest size. A coupling is the size of eQVzz/h, for the isotope's tabulated quadrupole moment Q (Stone, IAEA, INDC(NDS)-0833, 2021). A site's number counts its element's sites in the structure's order.", "Spin–orbit coupling is left out, which can move the gradients at and beside Sn. In our tests it moved some heavy elements' by next to nothing, and Bi's in Bi₂Se₃ by over half.", "Our tests had no ²H, and no ¹⁴N in a molecule. Where water or a CH₃, NH₃ or NH₄ group turns, a measured coupling is an average, and can be far smaller.", "The remaining notes are on the crystal's structure and ground state.", "In a crystal of molecules, the gap in r²SCAN+rVV10 was typically 35 to 45% narrower than by G₀W₀ in our tests."], "structure": {"cell": {"a": 14.344, "b": 9.62, "c": 10.13, "beta": 131.44}, "sites": [["N", "2a", 0, 0.0129, 0], ["H", "2b", 0, 0.0587, 0.5], ["H", "4c", 0.0016, 0.1659, 0.1509], ["H", "4c", 0.0408, 0.8597, 0.8961], ["H", "4c", 0.0403, 0.4673, 0.8536], ["H", "4c", 0.1164, 0.0324, 0.2747], ["H", "4c", 0.1349, 0.1658, 0.1708], ["H", "4c", 0.1391, 0.8585, 0.1308], ["H", "4c", 0.1594, 0.4437, 0.5215], ["H", "4c", 0.1307, 0.5474, 0.1514], ["H", "4c", 0.164, 0.1892, 0.5319], ["H", "4c", 0.1418, 0.2757, 0.8255], ["H", "4c", 0.1574, 0.9909, 0.0257], ["H", "4c", 0.1682, 0.6662, 0.9095], ["H", "4c", 0.1842, 0.9325, 0.5845], ["Sn", "2b", 0, 0.6874, 0.5], ["C", "2b", 0, 0.1714, 0.5], ["C", "2b", 0, 0.463, 0.5], ["C", "4c", 0.0683, 0.1013, 0.1612], ["C", "4c", 0.0901, 0.3887, 0.5143], ["C", "4c", 0.0912, 0.2439, 0.5166], ["C", "4c", 0.0913, 0.9236, 0.0141], ["C", "4c", 0.1236, 0.4186, 0.9706], ["C", "4c", 0.1613, 0.7923, 0.7273], ["C", "4c", 0.1741, 0.4636, 0.137], ["C", "4c", 0.1804, 0.3109, 0.9549], ["C", "4c", 0.2124, 0.7486, 0.8949], ["C", "4c", 0.2198, 0.8997, 0.7131], ["Cl", "4c", 0.1039, 0.6958, 0.3644]], "relaxed_in": "r²SCAN+rVV10", "starting_structure": "a measured one from the Crystallography Open Database"}, "values": {"sites": {"N": {"Vzz_1e21_V_per_m2": 0.26, "asymmetry": 0.33, "isotope": "14N", "quadrupole_coupling_size_MHz": 0.127, "highest_NQR_line_MHz": 0.106}, "H1": {"Vzz_1e21_V_per_m2": 2.9, "asymmetry": 0.06, "isotope": "2H", "quadrupole_coupling_size_MHz": 0.2, "highest_NQR_line_MHz": 0.153}, "H2": {"Vzz_1e21_V_per_m2": 2.72, "asymmetry": 0.09, "isotope": "2H", "quadrupole_coupling_size_MHz": 0.188, "highest_NQR_line_MHz": 0.145}, "H3": {"Vzz_1e21_V_per_m2": 2.59, "asymmetry": 0.09, "isotope": "2H", "quadrupole_coupling_size_MHz": 0.179, "highest_NQR_line_MHz": 0.138}, "H4": {"Vzz_1e21_V_per_m2": 2.78, "asymmetry": 0.05, "isotope": "2H", "quadrupole_coupling_size_MHz": 0.192, "highest_NQR_line_MHz": 0.147}, "H5": {"Vzz_1e21_V_per_m2": 2.74, "asymmetry": 0.08, "isotope": "2H", "quadrupole_coupling_size_MHz": 0.189, "highest_NQR_line_MHz": 0.146}, "H6": {"Vzz_1e21_V_per_m2": 2.7, "asymmetry": 0.08, "isotope": "2H", "quadrupole_coupling_size_MHz": 0.186, "highest_NQR_line_MHz": 0.144}, "H7": {"Vzz_1e21_V_per_m2": 2.7, "asymmetry": 0.09, "isotope": "2H", "quadrupole_coupling_size_MHz": 0.187, "highest_NQR_line_MHz": 0.144}, "H8": {"Vzz_1e21_V_per_m2": 2.84, "asymmetry": 0.06, "isotope": "2H", "quadrupole_coupling_size_MHz": 0.196, "highest_NQR_line_MHz": 0.15}, "H9": {"Vzz_1e21_V_per_m2": 2.81, "asymmetry": 0.05, "isotope": "2H", "quadrupole_coupling_size_MHz": 0.194, "highest_NQR_line_MHz": 0.148}, "H10": {"Vzz_1e21_V_per_m2": 2.81, "asymmetry": 0.05, "isotope": "2H", "quadrupole_coupling_size_MHz": 0.194, "highest_NQR_line_MHz": 0.148}, "H11": {"Vzz_1e21_V_per_m2": 2.83, "asymmetry": 0.05, "isotope": "2H", "quadrupole_coupling_size_MHz": 0.195, "highest_NQR_line_MHz": 0.149}, "H12": {"Vzz_1e21_V_per_m2": 2.73, "asymmetry": 0.08, "isotope": "2H", "quadrupole_coupling_size_MHz": 0.189, "highest_NQR_line_MHz": 0.146}, "H13": {"Vzz_1e21_V_per_m2": 2.82, "asymmetry": 0.06, "isotope": "2H", "quadrupole_coupling_size_MHz": 0.195, "highest_NQR_line_MHz": 0.149}, "H14": {"Vzz_1e21_V_per_m2": 2.87, "asymmetry": 0.06, "isotope": "2H", "quadrupole_coupling_size_MHz": 0.198, "highest_NQR_line_MHz": 0.152}, "Sn": {"Vzz_1e21_V_per_m2": 39.5, "asymmetry": 0.07}, "C1": {"Vzz_1e21_V_per_m2": 3.13, "asymmetry": 0.14}, "C2": {"Vzz_1e21_V_per_m2": 2.86, "asymmetry": 0.29}, "C3": {"Vzz_1e21_V_per_m2": 4.11, "asymmetry": 0.08}, "C4": {"Vzz_1e21_V_per_m2": 3.18, "asymmetry": 0.02}, "C5": {"Vzz_1e21_V_per_m2": 3.09, "asymmetry": 0.07}, "C6": {"Vzz_1e21_V_per_m2": 4.17, "asymmetry": 0.13}, "C7": {"Vzz_1e21_V_per_m2": 3.29, "asymmetry": 0.03}, "C8": {"Vzz_1e21_V_per_m2": 2.81, "asymmetry": 0.28}, "C9": {"Vzz_1e21_V_per_m2": 3.14, "asymmetry": 0.09}, "C10": {"Vzz_1e21_V_per_m2": 3.02, "asymmetry": 0.09}, "C11": {"Vzz_1e21_V_per_m2": 3.05, "asymmetry": 0.02}, "C12": {"Vzz_1e21_V_per_m2": 3.11, "asymmetry": 0.05}, "Cl": {"Vzz_1e21_V_per_m2": 10.1, "asymmetry": 0.13, "Vzz_axis": "towards a neighbouring Sn", "isotope": "35Cl", "quadrupole_coupling_size_MHz": 19.9, "highest_NQR_line_MHz": 9.99}}}, "ground_state": {"method": "r²SCAN+rVV10", "program": "dft", "energy_above_hull_meV_per_atom": 161, "magnetic_order": "none"}, "notes_on_the_results": {"notes": ["Among the atoms of Cl, Vzz lies along 2 different directions.", "By Löwdin's projections, Cl's p orbital along the axis of Vzz holds 1.74 electrons, and the two across it 1.94 each on average. These counts move charge from anions to cations, so they compare only between sites with like neighbours, and to about 0.03 electron. In our tests an imbalance of under 0.2 electron followed the gradient poorly.", "The remaining notes are on the crystal's structure and ground state.", "Its volume ends 6% smaller than in the measured structure from which it began. The calculation leaves out thermal and zero-point expansion."]}, "run_times": {"this_property": ["r²SCAN+rVV10 single point with electric field gradients (53 atoms, 72 k-points): 24 s on 16 vCPUs (AMD EPYC).", "r²SCAN+rVV10 single point (53 atoms, 72 k-points): 26 s on 16 vCPUs (AMD EPYC).", "Together these used 13 vCPU-minutes."]}}